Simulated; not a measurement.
{"formula": "BaSrCrSnO6", "space_group": "F-43m", "property": "band gap", "method": {"name": "HSE06, without phonons or spin–orbit coupling, but for the values that name the coupling", "program": "dft", "known_error": "In our tests on 44 magnetic insulators of 3d metals, HSE06 missed the measured gap, mostly an edge of absorption, by 0.7 eV on average, and was usually too wide."}, "notes": ["The least direct gap is taken within one spin.", "HSE06 can hold up moments and open a false gap in a compound that is really a metal, as many with one d electron or a mixed valence are.", "That is with the moments along c, and is only an estimate, since a magnet's band edges may be other states in the two methods.", "The remaining notes are on the crystal's structure and ground state.", "r²SCAN+U can choose the wrong magnetic order, or give one to a crystal that really has none."], "values": {"band_gap_eV": 2.17, "gap_type": "indirect", "valence_top_at": "X", "conduction_bottom_at": "L", "least_direct_gap_eV": 2.29, "least_direct_gap_at": "Γ", "band_gap_with_spin_orbit_eV": 2.17, "sizes_of_the_largest_moments_within_atomic_spheres_μB": {"Cr": 1.7}}, "structure": {"cell": {"a": 7.972}, "sites": [["Ba", "4a", 0, 0, 0], ["Sr", "4b", 0.5, 0.5, 0.5], ["Cr", "4c", 0.25, 0.25, 0.25], ["Sn", "4d", 0.75, 0.75, 0.75], ["O", "24g", 0.0077, 0.25, 0.25]], "relaxed_in": "r²SCAN+U (U = 1 eV on Cr)", "starting_structure": "a calculated one from the Alexandria database"}, "ground_state": {"method": "r²SCAN+U", "program": "dft", "energy_above_hull_meV_per_atom": 86, "band_gap_eV": 0.41, "band_gap_with_spin_orbit_eV": 0.41, "magnetic_order": "ferromagnetic"}, "notes_on_the_results": {"notes": ["Both edges belong to the majority spin.", "Spin–orbit coupling doesn't change the gap in r²SCAN+U on this structure, and so is taken not to change HSE06's."]}, "run_times": {"this_property": ["HSE06 single point with band energies (10 atoms, 4×4×4 k-mesh, bands at 1 k-point, spin-polarised): 20 s on 16 vCPUs (AMD EPYC)."]}}